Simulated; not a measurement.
{"series": "Defects on O's site in Al2O3, at a charge of −1, as scatterers of heat", "what_changes": "the guest", "about": "These values are gathered from the members' own records, and the series may have further members that aren't given here. A pair of members is compared in the methods that have both. The methods disagree on it if two put it in opposite orders, each by more than any stated margin, and it's otherwise too close to tell if one is within that margin. Signs are counted likewise. A percentage is null where the mean size is within the margin. Agreement between methods doesn't show that they're right.", "quantities": [{"quantity": "the thermal resistivity that 1e20 defects per cm³ add at 300 K, in m K/kW", "methods_and_checks": ["Each value is from VASP's force constants in that method, our T-matrix for one defect, and phono3py's Boltzmann equation, with our own sum over the three lowest branches. HSE06 and PBEsol take part of their force constants from r²SCAN, so the three aren't independent. Scattering by free carriers is left out, and for dopants that give them the measured added resistivity is typically four times r²SCAN's. For other impurities r²SCAN's is typically off by a factor of 1.6, either way. Both missed our pass mark of 1.5. Defects nearly always lower the conductivity, so the tally of signs says little here."], "members": [{"member": "H", "note": "In r²SCAN the guest has moved 1.8 Å off the site of the O that it replaces, so it isn't a plain substitution, and is more like an interstitial beside a vacancy.", "r²SCAN": 7.91, "HSE06": 8.13, "PBEsol": 8.12}, {"member": "C", "r²SCAN": 1.93, "HSE06": 1.95, "PBEsol": 2.02}, {"member": "N", "r²SCAN": 0.972, "HSE06": 0.984, "PBEsol": 0.997}, {"member": "F", "note": "In r²SCAN the guest has moved 1.1 Å off the site of the O that it replaces, so it isn't a plain substitution, and is more like an interstitial beside a vacancy.", "r²SCAN": 13.1, "HSE06": 13.6, "PBEsol": 13.8}, {"member": "P", "r²SCAN": 9.02, "HSE06": 9.22, "PBEsol": 9.41}, {"member": "As", "r²SCAN": 14.5, "HSE06": 14.7, "PBEsol": 14.9}], "agreement": {"all methods": {"on_each_member's_sign": {"agree": 6, "disagree": 0}, "on_each_pair's_order": {"agree": 15, "disagree": 0}}, "HSE06 against r²SCAN": {"on_each_member's_sign": {"agree": 6, "disagree": 0}, "on_each_pair's_order": {"agree": 15, "disagree": 0}, "mean_difference": 0.192, "mean_absolute_difference_as_percent_of_the_mean_size": 2.4, "mean_absolute_difference_in_changes_between_members_as_percent_of_their_mean_size": 3.0}, "PBEsol against r²SCAN": {"on_each_member's_sign": {"agree": 6, "disagree": 0}, "on_each_pair's_order": {"agree": 15, "disagree": 0}, "mean_difference": 0.303, "mean_absolute_difference_as_percent_of_the_mean_size": 3.8, "mean_absolute_difference_in_changes_between_members_as_percent_of_their_mean_size": 4.4}}}, {"quantity": "the fall in the conductivity, as a mean over directions, at 300 K with 1e20 defects per cm³, in per cent", "methods_and_checks": ["Each value is from VASP's force constants in that method, our T-matrix for one defect, and phono3py's Boltzmann equation, with our own sum over the three lowest branches. HSE06 and PBEsol take part of their force constants from r²SCAN, so the three aren't independent. Scattering by free carriers is left out, and for dopants that give them the measured added resistivity is typically four times r²SCAN's. For other impurities r²SCAN's is typically off by a factor of 1.6, either way. Both missed our pass mark of 1.5. Defects nearly always lower the conductivity, so the tally of signs says little here."], "members": [{"member": "H", "note": "In r²SCAN the guest has moved 1.8 Å off the site of the O that it replaces, so it isn't a plain substitution, and is more like an interstitial beside a vacancy.", "r²SCAN": 23.5, "HSE06": 23.0, "PBEsol": 22.6}, {"member": "C", "r²SCAN": 7.0, "HSE06": 6.7, "PBEsol": 6.8}, {"member": "N", "r²SCAN": 3.6, "HSE06": 3.5, "PBEsol": 3.5}, {"member": "F", "note": "In r²SCAN the guest has moved 1.1 Å off the site of the O that it replaces, so it isn't a plain substitution, and is more like an interstitial beside a vacancy.", "r²SCAN": 33.7, "HSE06": 33.2, "PBEsol": 33.1}, {"member": "P", "r²SCAN": 25.9, "HSE06": 25.3, "PBEsol": 25.3}, {"member": "As", "r²SCAN": 36.1, "HSE06": 35.0, "PBEsol": 34.8}], "agreement": {"margin": 1.0, "all methods": {"on_each_member's_sign": {"agree": 6, "disagree": 0}, "on_each_pair's_order": {"agree": 15, "disagree": 0}}, "HSE06 against r²SCAN": {"on_each_member's_sign": {"agree": 6, "disagree": 0}, "on_each_pair's_order": {"agree": 15, "disagree": 0}, "mean_difference": -0.517, "mean_absolute_difference_as_percent_of_the_mean_size": 2.4, "mean_absolute_difference_in_changes_between_members_as_percent_of_their_mean_size": 2.4}, "PBEsol against r²SCAN": {"on_each_member's_sign": {"agree": 6, "disagree": 0}, "on_each_pair's_order": {"agree": 15, "disagree": 0}, "mean_difference": -0.617, "mean_absolute_difference_as_percent_of_the_mean_size": 2.9, "mean_absolute_difference_in_changes_between_members_as_percent_of_their_mean_size": 3.3}}}, {"quantity": "the guest's mean stiffness against being moved alone, as a change in per cent from that of the atom that it replaces", "methods_and_checks": ["Each value is from VASP's force constants in that method, our T-matrix for one defect, and phono3py's Boltzmann equation, with our own sum over the three lowest branches. HSE06 and PBEsol take part of their force constants from r²SCAN, so the three aren't independent. Scattering by free carriers is left out, and for dopants that give them the measured added resistivity is typically four times r²SCAN's. For other impurities r²SCAN's is typically off by a factor of 1.6, either way. Both missed our pass mark of 1.5."], "members": [{"member": "H", "note": "In r²SCAN the guest has moved 1.8 Å off the site of the O that it replaces, so it isn't a plain substitution, and is more like an interstitial beside a vacancy.", "r²SCAN": -53.0, "HSE06": -53.0, "PBEsol": -55.0}, {"member": "C", "r²SCAN": 33.0, "HSE06": 33.0, "PBEsol": 33.0}, {"member": "N", "r²SCAN": 50.0, "HSE06": 50.0, "PBEsol": 50.0}, {"member": "F", "note": "In r²SCAN the guest has moved 1.1 Å off the site of the O that it replaces, so it isn't a plain substitution, and is more like an interstitial beside a vacancy.", "r²SCAN": -30.0, "HSE06": -31.0, "PBEsol": -34.0}, {"member": "P", "r²SCAN": 64.0, "HSE06": 62.0, "PBEsol": 62.0}, {"member": "As", "r²SCAN": 65.0, "HSE06": 64.0, "PBEsol": 64.0}], "agreement": {"margin": 2.0, "all methods": {"on_each_member's_sign": {"agree": 6, "disagree": 0}, "on_each_pair's_order": {"agree": 14, "disagree": 0, "too_close_to_tell": 1}}, "HSE06 against r²SCAN": {"on_each_member's_sign": {"agree": 6, "disagree": 0}, "on_each_pair's_order": {"agree": 14, "disagree": 0, "too_close_to_tell": 1}, "mean_difference": -0.667, "mean_absolute_difference_as_percent_of_the_mean_size": 1.4, "mean_absolute_difference_in_changes_between_members_as_percent_of_their_mean_size": 1.6}, "PBEsol against r²SCAN": {"on_each_member's_sign": {"agree": 6, "disagree": 0}, "on_each_pair's_order": {"agree": 14, "disagree": 0, "too_close_to_tell": 1}, "mean_difference": -1.5, "mean_absolute_difference_as_percent_of_the_mean_size": 3.1, "mean_absolute_difference_in_changes_between_members_as_percent_of_their_mean_size": 3.0}}}]}